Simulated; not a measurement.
{"material": "amorphous SiO₂/largely crystalline HfO₂ with an oxide layer of 75% Sn and 25% Tc", "family": "dipole layers between amorphous silica and largely crystalline hafnia", "design": {"dopant": "Tc", "codopant": "Sn", "share": 75}, "added_cations_1e14_per_cm2": {"Sn": 5.44, "Tc": 1.81}, "method": "Learned potentials made this structure. NEP89 quenched the two films, and PET-MAD relaxed them, and then, with every mass set to 25 u, melted the middle of the stack at 5000 K, held it at 3200 K for 4.5 ps, cooled it to 1400 K in 9 ps and then to 100 K, and relaxed it. r²SCAN at 500 eV (PAW, Γ point, dipole correction) then relaxed it for up to 12 steps, towards 0.12 eV/Å. Atoms tagged 0 stayed where the potentials put them, and those tagged 2 moved as one body. The undoped stacks' and crystalline oxides' values were calculated beforehand in the DFT code, with the same PAW files. A threshold shift is the vacuum step of a blank, which is the same stack with a layer of HfO₂, less this stack's. In trials with Tc alone, no chain of bonds joined the silica to the hafnia in 8 of 11 cells. The shift of such a cell is that of two separate faces with the oxide between them, and not of a bonded gate stack.", "check_against_measurements": "This method missed its check: for six elements, differences between mean shifts were 0.32 V off, where 0.25 was allowed and predicting no change gives 0.44. That supports a large change's direction, and not its size. The other quantities are unchecked. No measured shift was compared for Sn. No measured shift was compared for Tc.", "limits": "There is no silicon channel, gate metal or fixed charge, and the layer was put at the interface by hand. The potentials have no explicit long-range electrostatics. PET-MAD's energies favour large dipoles more than r²SCAN's do, so it probably exaggerates differences between layers. The slab's free faces can set its gap. The melt's height is fixed by an assumed volume for each oxide, which the added thickness mostly repeats.", "note": "This is one small glass. Its step scatters from glass to glass by 0.6 to 1.2 V, depending on the layer, so only the mean of many is a prediction. A state's shares are as the DFT code divides it among the atoms, and another division would give other shares.", "zero_of_the_shifts": "The blank only adds HfO₂ to HfO₂, which should shift nothing, yet its vacuum step lies 0.26 ± 0.05 V from that of the stack with no layer, for an unknown cause. So the zero of these shifts is unsure by about that much, and those from the blank were mostly more negative than the measured ones.", "threshold_shift_of_all_cells_V": {"mean": 0.016, "standard_error": 0.079, "cells": 110, "mean_from_the_stack_with_no_layer": 0.303}, "r2SCAN": {"vacuum_step_hafnia_less_silica_eV": -2.106, "slab_gap_eV": 2.171, "highest_filled_state_shares": {"O": 0.96, "Si": 0.03, "Hf": 0.0, "Tc": 0.0, "Sn": 0.01}, "lowest_empty_state_shares": {"O": 0.49, "Si": 0.0, "Hf": 0.03, "Tc": 0.48, "Sn": 0.0}, "threshold_shift_V": 0.816, "largest_force_left_eV_per_angstrom": 0.542, "dopants": {"Sn": {"effective_coordination_number": 5.29, "oxygen_bond_angstrom": 2.053, "share_of_its_oxygens_on_Si": 0.26, "share_of_its_oxygens_on_Hf": 0.61}, "Tc": {"effective_coordination_number": 3.91, "oxygen_bond_angstrom": 1.711, "share_of_its_oxygens_on_Si": 0.0, "share_of_its_oxygens_on_Hf": 0.5}}, "Si_O_Si_bridges": 45, "oxygens_on_one_Si": 6, "O_O_bonds": 0}, "structure_from_the_learned_potentials": {"cell_angstrom": [10.5, 10.5, 30.0], "elements": "O Si O Si O O O Si Si Si Si O O O O O O O Si O O O O O O O O Si Si O O O Si Si Si Si O O O O O Si O Si Si O O Si O O O Si Si Si O O Si O O O O O O O O O O Si Si O O Si O O O Hf Hf O O O O Hf Hf O O Hf O O O Hf Hf O Hf O O O O O O Hf Hf Hf O Hf Hf O O O O O O O O O Hf Hf Hf O O O O Hf Hf O O O Hf O O Hf O Hf Hf O Hf O O O O Hf O O O O Tc O Sn O Sn O O Sn O O O O O O O O O Sn O O Sn Tc O O Sn O O", "tags": "000111001000100001110011001000101100001100001110000111111100111110111110122111221122221221111121112222111211111111122221222222111121212122122222111111111111111111111111111", "positions_angstrom": [[5.39, 8.342, 5.771], [2.246, 3.444, 5.855], [2.34, 6.485, 7.839], [2.39, 9.039, 11.451], [10.451, 4.898, 11.598], [6.177, 9.334, 12.58], [1.194, 2.421, 5.137], [0.856, 8.887, 6.353], [7.647, 3.515, 9.695], [4.861, 2.137, 6.469], [2.404, 6.354, 6.21], [0.125, 1.775, 7.462], [9.734, 9.52, 10.209], [1.341, 10.381, 5.916], [5.27, 7.155, 8.086], [6.27, 3.005, 6.481], [5.158, 4.375, 8.33], [4.205, 3.229, 10.535], [1.765, 1.428, 11.144], [5.479, 6.712, 12.83], [3.773, 2.955, 5.562], [7.704, 4.504, 8.365], [8.773, 10.162, 12.577], [3.695, 4.797, 12.725], [3.962, 6.274, 5.841], [1.108, 8.76, 7.951], [2.376, 8.168, 10.08], [6.443, 4.4, 7.334], [5.823, 9.786, 6.384], [7.312, 9.922, 5.796], [7.328, 10.449, 10.437], [1.628, 7.661, 5.615], [5.028, 5.286, 13.555], [6.889, 2.683, 13.719], [0.986, 2.712, 8.442], [5.941, 8.342, 8.942], [6.418, 5.698, 6.342], [5.719, 9.681, 8.013], [2.716, 0.123, 11.207], [8.812, 6.243, 15.529], [4.353, 1.982, 8.02], [0.433, 1.247, 5.959], [5.031, 0.62, 5.911], [8.786, 10.09, 6.348], [10.138, 10.041, 11.691], [5.318, 8.18, 10.434], [3.596, 8.468, 12.372], [1.553, 7.498, 8.852], [9.752, 8.802, 6.085], [9.444, 0.815, 5.496], [1.853, 4.984, 5.52], [3.114, 3.96, 11.478], [0.654, 5.066, 10.141], [5.175, 8.136, 12.062], [0.284, 1.044, 11.709], [3.321, 9.441, 18.85], [7.222, 10.485, 12.069], [6.428, 2.469, 9.486], [0.121, 3.906, 9.089], [8.699, 10.322, 7.964], [7.57, 8.261, 9.092], [7.519, 4.515, 10.977], [6.076, 4.049, 13.352], [0.409, 6.543, 9.517], [1.684, 1.843, 9.592], [2.088, 3.343, 7.454], [2.242, 4.896, 10.476], [8.337, 9.67, 9.397], [4.942, 2.988, 9.142], [8.852, 2.519, 10.236], [6.756, 1.454, 12.614], [5.295, 6.881, 6.484], [5.988, 9.245, 19.169], [7.756, 0.457, 24.859], [7.427, 9.207, 23.045], [4.738, 5.704, 20.69], [9.984, 6.094, 17.336], [0.786, 0.405, 21.12], [10.196, 0.462, 24.808], [4.899, 9.213, 22.849], [6.424, 2.159, 15.135], [2.139, 3.868, 19.455], [1.065, 3.957, 23.334], [2.505, 3.956, 24.861], [4.946, 7.462, 24.807], [8.901, 5.707, 24.434], [0.788, 0.31, 17.578], [7.755, 3.957, 24.863], [2.178, 2.207, 23.046], [9.815, 2.308, 20.794], [7.34, 7.619, 19.188], [3.516, 4.002, 20.94], [9.968, 9.381, 17.475], [6.026, 0.412, 21.188], [2.506, 0.456, 24.86], [8.35, 2.332, 19.322], [0.708, 2.339, 19.359], [8.79, 0.503, 21.067], [7.428, 2.208, 23.047], [3.65, 5.706, 24.435], [3.651, 9.206, 24.434], [6.315, 3.958, 23.336], [0.79, 9.019, 19.291], [10.043, 5.718, 20.727], [9.964, 9.149, 20.825], [2.178, 9.207, 23.046], [9.337, 9.054, 15.457], [8.737, 7.354, 20.65], [7.607, 0.489, 17.504], [0.853, 4.084, 21.155], [3.519, 7.417, 17.221], [6.013, 3.849, 21.02], [3.188, 2.128, 19.211], [3.742, 5.257, 18.716], [4.58, 2.099, 20.71], [1.064, 0.457, 23.335], [8.901, 2.208, 24.436], [10.196, 3.962, 24.804], [10.15, 2.214, 22.85], [8.768, 4.115, 21.065], [7.756, 7.457, 24.86], [1.065, 7.457, 23.332], [8.901, 9.207, 24.435], [2.505, 7.456, 24.858], [10.149, 9.216, 22.849], [10.149, 5.716, 22.849], [4.588, 9.201, 20.759], [0.721, 7.414, 21.261], [8.346, 7.544, 13.136], [2.193, 7.532, 18.776], [2.178, 5.706, 23.046], [1.852, 0.548, 19.342], [6.315, 7.457, 23.334], [8.696, 9.448, 19.176], [6.314, 0.456, 23.334], [0.977, 5.752, 18.987], [7.428, 5.706, 23.048], [10.196, 7.462, 24.805], [5.964, 7.522, 21.189], [3.65, 2.206, 24.436], [4.9, 2.213, 22.852], [4.945, 3.961, 24.807], [4.946, 0.459, 24.806], [4.899, 5.716, 22.85], [0.818, 3.345, 16.1], [6.077, 7.417, 17.302], [4.781, 9.024, 17.407], [8.712, 7.561, 17.719], [5.008, 5.67, 17.14], [4.824, 0.263, 16.564], [0.699, 7.71, 17.188], [7.383, 0.524, 19.556], [4.755, 5.488, 15.158], [8.954, 5.212, 18.817], [3.462, 0.368, 20.974], [6.311, 5.825, 19.331], [0.568, 5.065, 15.821], [1.228, 2.536, 14.69], [5.774, 1.764, 19.056], [9.878, 2.778, 16.756], [3.502, 7.372, 20.414], [6.154, 1.747, 17.001], [2.227, 2.704, 12.024], [6.224, 3.893, 17.536], [7.351, 4.041, 19.435], [9.336, 7.558, 14.485], [0.395, 7.199, 14.016], [8.498, 3.091, 13.678], [9.04, 3.612, 11.895], [2.106, 3.405, 17.275], [0.88, 9.059, 12.13]]}, "structure_after_r2SCAN": {"cell_angstrom": [10.5, 10.5, 30.0], "elements": "O Si O Si O O O Si Si Si Si O O O O O O O Si O O O O O O O O Si Si O O O Si Si Si Si O O O O O Si O Si Si O O Si O O O Si Si Si O O Si O O O O O O O O O O Si Si O O Si O O O Hf Hf O O O O Hf Hf O O Hf O O O Hf Hf O Hf O O O O O O Hf Hf Hf O Hf Hf O O O O O O O O O Hf Hf Hf O O O O Hf Hf O O O Hf O O Hf O Hf Hf O Hf O O O O Hf O O O O Tc O Sn O Sn O O Sn O O O O O O O O O Sn O O Sn Tc O O Sn O O", "tags": "000111001000100001110011001000101100001100001110000111111100111110111110122111221122221221111121112222111211111111122221222222111121212122122222111111111111111111111111111", "positions_angstrom": [[5.39, 8.342, 5.771], [2.246, 3.444, 5.855], [2.34, 6.485, 7.839], [2.42, 9.028, 11.458], [10.539, 4.806, 11.617], [6.25, 9.2, 12.578], [1.194, 2.421, 5.137], [0.856, 8.887, 6.353], [7.69, 3.516, 9.685], [4.861, 2.137, 6.469], [2.404, 6.354, 6.21], [0.125, 1.775, 7.462], [9.763, 9.47, 10.195], [1.341, 10.381, 5.916], [5.27, 7.155, 8.086], [6.27, 3.005, 6.481], [5.158, 4.375, 8.33], [4.179, 3.156, 10.508], [1.751, 1.407, 11.125], [5.507, 6.633, 12.742], [3.773, 2.955, 5.562], [7.704, 4.504, 8.365], [8.773, 10.117, 12.555], [3.679, 4.777, 12.617], [3.962, 6.274, 5.841], [1.108, 8.76, 7.951], [2.369, 8.158, 10.095], [6.443, 4.4, 7.334], [5.823, 9.786, 6.384], [7.312, 9.922, 5.796], [7.338, 10.359, 10.388], [1.628, 7.661, 5.615], [5.077, 5.155, 13.35], [6.808, 2.57, 13.496], [0.986, 2.712, 8.442], [5.941, 8.342, 8.942], [6.418, 5.698, 6.342], [5.719, 9.681, 8.013], [2.712, 0.11, 11.207], [9.673, 6.01, 14.739], [4.353, 1.982, 8.02], [0.433, 1.247, 5.959], [5.031, 0.62, 5.911], [8.786, 10.09, 6.348], [10.137, 10.008, 11.677], [5.307, 8.176, 10.417], [3.635, 8.462, 12.368], [1.553, 7.498, 8.852], [9.752, 8.802, 6.085], [9.444, 0.815, 5.496], [1.853, 4.984, 5.52], [3.085, 3.925, 11.402], [0.665, 5.059, 10.129], [5.195, 8.074, 12.033], [0.267, 1.016, 11.684], [3.722, 8.889, 18.479], [7.233, 10.374, 12.008], [6.443, 2.496, 9.513], [0.121, 3.906, 9.089], [8.699, 10.322, 7.964], [7.576, 8.211, 9.053], [7.66, 4.559, 10.932], [6.086, 3.93, 12.993], [0.409, 6.546, 9.536], [1.679, 1.824, 9.58], [2.088, 3.343, 7.454], [2.26, 4.876, 10.386], [8.368, 9.605, 9.365], [4.957, 2.98, 9.132], [8.863, 2.475, 10.227], [6.687, 1.326, 12.451], [5.295, 6.881, 6.484], [6.406, 8.649, 18.739], [7.962, -0.055, 24.413], [7.634, 8.695, 22.599], [4.951, 5.265, 20.295], [10.374, 5.557, 16.752], [1.05, -0.172, 20.69], [10.403, -0.05, 24.362], [5.105, 8.702, 22.403], [6.13, 2.134, 14.866], [2.337, 3.353, 19.058], [1.272, 3.445, 22.888], [2.711, 3.444, 24.415], [5.152, 6.95, 24.361], [9.108, 5.195, 23.988], [1.414, -0.21, 17.096], [7.962, 3.445, 24.417], [2.385, 1.695, 22.6], [10.009, 1.816, 20.329], [7.884, 7.093, 18.359], [3.749, 3.499, 20.502], [10.634, 8.819, 16.936], [6.299, -0.105, 20.729], [2.712, -0.056, 24.414], [8.523, 1.878, 18.859], [0.943, 1.754, 18.984], [9.035, -0.031, 20.502], [7.634, 1.697, 22.601], [3.856, 5.195, 23.989], [3.857, 8.694, 23.988], [6.522, 3.447, 22.889], [1.152, 8.443, 18.813], [10.279, 5.289, 20.271], [10.246, 8.67, 20.314], [2.384, 8.695, 22.6], [10.377, 8.682, 14.851], [8.99, 6.924, 20.073], [7.559, 0.014, 16.955], [1.045, 3.581, 20.716], [3.991, 6.973, 16.867], [6.26, 3.418, 20.558], [3.434, 1.649, 18.789], [3.8, 4.906, 18.314], [4.818, 1.607, 20.292], [1.271, -0.055, 22.889], [9.108, 1.696, 23.99], [10.403, 3.451, 24.358], [10.357, 1.702, 22.404], [9.003, 3.691, 20.47], [7.963, 6.945, 24.414], [1.272, 6.946, 22.886], [9.107, 8.695, 23.989], [2.712, 6.944, 24.412], [10.356, 8.704, 22.402], [10.356, 5.204, 22.403], [4.937, 8.674, 20.317], [0.93, 6.918, 20.828], [9.39, 7.392, 12.426], [2.608, 6.92, 18.348], [2.384, 5.194, 22.6], [2.235, -0.005, 18.974], [6.522, 6.945, 22.888], [9.117, 9.002, 18.488], [6.521, -0.055, 22.888], [1.119, 5.203, 18.549], [7.635, 5.194, 22.602], [10.403, 6.95, 24.359], [6.118, 6.97, 20.844], [3.857, 1.694, 23.99], [5.107, 1.701, 22.406], [5.152, 3.449, 24.361], [5.153, -0.053, 24.36], [5.106, 5.204, 22.404], [0.904, 2.349, 15.83], [6.51, 7.023, 16.678], [5.196, 8.613, 16.977], [9.212, 7.165, 16.904], [5.309, 5.3, 16.864], [4.842, -0.163, 16.163], [1.236, 7.046, 16.689], [7.637, -0.0, 18.993], [4.896, 5.146, 14.954], [8.957, 5.005, 18.181], [3.745, -0.138, 20.542], [6.426, 5.49, 18.79], [0.367, 3.998, 15.489], [1.488, 1.592, 14.456], [5.957, 1.242, 18.65], [10.042, 1.581, 16.43], [3.7, 6.884, 20.089], [6.135, 1.334, 16.612], [2.182, 2.701, 11.992], [6.343, 3.454, 17.23], [7.547, 3.634, 18.956], [10.4, 7.258, 13.762], [1.44, 6.711, 13.396], [8.43, 2.9, 13.588], [9.084, 3.565, 11.881], [2.184, 2.804, 16.92], [0.906, 9.058, 12.177]]}, "run_times": ["melt and quench of 2 cells with the learned potential PET-MAD, 64 runs (171 atoms): 4,347 to 7,940 s each on 4 vCPUs (AMD EPYC).", "r²SCAN relaxation, 126 runs (171 atoms): 133 to 1,594 s each on 16 vCPUs (AMD EPYC, Intel Xeon).", "HSE06 single point, 4 runs (171 atoms): 742 to 1,314 s each on 16 vCPUs (AMD EPYC)."]}